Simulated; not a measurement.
{"material": "amorphous Ta₆₆Nb₂₃Ti₁₁ oxide", "family": "optical oxide films and glasses", "design": {"base": "Ta", "second": "Nb", "second_percent": 23, "third": "Ti", "third_percent": 11, "fourth": null, "fourth_percent": 0}, "nominal_atomic_percent": {"Nb": 6.68, "O": 70.97, "Ta": 19.16, "Ti": 3.19}, "method": "One cell of this glass, which learned potentials quenched from the melt and DFT then relaxed. One cell's values scatter about the glass's. Springs kept the hot anions from pairing. So fast a quench leaves more disorder than a real glass has, and the composition may really crystallise or unmix. VASP then calculated the cells in r²SCAN+rVV10 at one k-point, without spin. A cell counts as relaxed if no force is over 0.15 eV/Å. A learned potential proposes how the ions follow a strain or a field, and directions in which it slides are pinned. That can leave one cell's modulus a fifth too high. The moduli are Voigt's averages, an upper bound. Neighbours are counted within 1.32 times the cation's usual distance to its three nearest anions, and their means are over the cations. The mean bond length averages each kind of bond's median. The formation energy is from the elements' crystals and molecules, whose runs had their own cutoff and k-meshes, with no correction. The electrons' responses are plain r²SCAN's. The spectrum is of independent electrons on a finer mesh, with the empty bands raised by HSE06's shift. Tauc's line is fitted where α is 30,000 to 200,000 per cm, and no gap is given where it ends well below the cells' lowest transitions. The index is at 633 nm, from ε∞ in a finite field, with that spectrum's dispersion.", "check_against_measurements": {"summary": "Against measurements on dense films and bulk glasses of oxides and oxynitrides, this method's mean error, and its root-mean-square error in a change, were: density 1% low and 5% (45 cases); Young's modulus 18% low and 21% (29 cases); index 1% high and 3% (34 cases); dielectric constant κ 3% low and 37% (76 cases); Tauc gap 13% low and 23% (31 cases, and 1 with no value). Over amorphous materials of all sorts, they were 1% high and 2% for 50 bond lengths, and 1% high and 13% for 53 coordination numbers. No formation energy or thermal conductivity was compared.", "properties": {"density": {"bar": "met", "least_change_taken_as_resolved": "12%"}, "Young's modulus": {"bar": "missed, with an error in a change of 21% (23% among films), against a bar of 11% and 64% for predicting no change", "least_change_taken_as_resolved": "26%"}, "refractive index": {"bar": "missed, with an error in a change of 4.1% among films, against a bar of 3.5% and 19% for predicting no change", "least_change_taken_as_resolved": "7%"}, "dielectric constant κ": {"bar": "missed, with an error in a change of 37% (45% among films), against a bar of 15% and 90% for predicting no change", "least_change_taken_as_resolved": "57%"}, "Tauc gap": {"bar": "missed, with an error in a change of 23%, against a bar of 9% and 39% for predicting no change", "least_change_taken_as_resolved": "26%"}, "mean bond length": {"bar": "missed, with an error in a change of 2.7% among films, against a bar of 2% and 22% for predicting no change", "least_change_taken_as_resolved": "4%"}, "mean coordination number": {"bar": "missed, with an error in a change of 13% (15% among films), against a bar of 10% and 69% for predicting no change", "least_change_taken_as_resolved": "17%"}}}, "atoms_in_the_cell": {"Nb": 6, "O": 73, "Ta": 20, "Ti": 4}, "density_g_per_cm3": 6.252, "youngs_modulus_gpa": 85.112, "mean_coordination": 5.467, "mean_bond_length_angstrom": 1.939, "formation_energy_ev_per_atom": -3.026, "static_dielectric_constant": 21.368, "refractive_index": 2.13, "tauc_gap_ev": 4.542, "bulk_modulus_gpa": 68.217, "shear_modulus_gpa": 32.937, "electronic_dielectric_constant": 4.331, "hse06_gap_between_levels_at_gamma_ev": 4.691, "failures": [], "structure_from_the_learned_potential": {"cubic_cell_side_angstrom": 11.38, "positions_angstrom": {"Nb": [[5.846, 10.54, 5.479], [3.792, 9.444, 10.421], [11.138, 7.693, 3.438], [3.171, 3.158, 3.493], [5.275, 4.679, 5.986], [1.119, 0.411, 10.044]], "O": [[5.828, 3.296, 7.18], [9.865, 5.845, 7.392], [7.685, 10.212, 2.55], [3.623, 5.31, 6.296], [3.455, 1.222, 3.486], [10.874, 5.797, 3.454], [0.137, 10.417, 9.444], [6.06, 6.727, 6.094], [0.66, 5.901, 6.129], [1.656, 10.293, 5.886], [1.927, 0.9, 8.305], [7.703, 1.926, 2.092], [0.858, 8.669, 2.271], [1.578, 2.676, 2.268], [7.15, 6.304, 10.111], [6.536, 4.346, 1.112], [8.84, 0.605, 4.943], [8.35, 2.088, 7.461], [5.331, 10.359, 10.569], [5.081, 6.43, 0.511], [5.104, 9.028, 6.926], [6.229, 0.396, 4.109], [8.696, 6.983, 5.024], [2.895, 9.455, 8.613], [10.336, 4.278, 9.007], [1.747, 7.151, 3.887], [0.128, 2.108, 9.79], [2.769, 7.704, 6.244], [10.025, 7.104, 10.066], [0.813, 0.232, 3.322], [6.494, 8.959, 4.635], [10.795, 0.685, 6.973], [4.828, 7.788, 9.526], [10.447, 9.309, 0.054], [8.696, 4.446, 2.466], [6.914, 9.222, 8.842], [1.846, 1.62, 5.477], [2.731, 11.019, 10.678], [3.058, 9.725, 3.453], [9.812, 0.127, 2.196], [3.344, 5.386, 10.261], [5.41, 5.853, 8.162], [2.127, 4.431, 4.354], [0.653, 4.614, 11.284], [10.911, 8.291, 5.174], [2.195, 6.555, 1.259], [10.925, 8.304, 7.989], [9.006, 9.621, 6.564], [8.714, 11.243, 8.774], [8.011, 10.401, 11.374], [1.427, 8.0, 10.523], [4.006, 10.935, 5.747], [10.845, 3.297, 6.625], [6.199, 0.961, 9.056], [10.121, 2.626, 0.883], [4.543, 3.35, 4.858], [8.606, 4.135, 5.365], [1.11, 6.053, 8.984], [10.542, 2.664, 3.549], [6.097, 5.284, 4.195], [9.087, 4.669, 11.032], [5.56, 3.846, 9.875], [0.606, 0.673, 0.531], [6.927, 11.251, 6.706], [7.74, 2.486, 10.546], [6.957, 6.891, 2.538], [7.881, 4.363, 8.381], [3.558, 8.808, 0.786], [4.164, 4.197, 2.323], [9.61, 8.381, 2.51], [8.038, 7.283, 7.834], [4.254, 7.016, 3.025], [1.667, 3.566, 7.719]], "Ta": [[9.782, 4.303, 3.863], [0.381, 4.956, 7.742], [6.982, 7.133, 4.414], [6.703, 2.747, 8.817], [0.117, 1.568, 2.104], [5.473, 5.677, 2.162], [8.843, 5.854, 9.361], [5.253, 5.714, 10.095], [3.065, 9.394, 6.787], [9.274, 9.894, 1.364], [9.711, 7.867, 6.687], [1.769, 6.086, 10.895], [7.144, 10.771, 9.752], [9.006, 0.149, 6.893], [0.964, 1.885, 7.043], [8.079, 3.365, 0.806], [2.36, 11.291, 4.318], [7.958, 0.504, 3.284], [2.789, 8.09, 2.407], [6.088, 7.679, 7.925]], "Ti": [[11.213, 8.574, 9.893], [10.754, 3.49, 10.714], [2.214, 6.074, 5.288], [9.108, 3.717, 7.066]]}}, "structure_relaxed_by_dft": {"cubic_cell_side_angstrom": 11.371, "positions_angstrom": {"Nb": [[5.853, 10.498, 5.486], [3.768, 9.404, 10.417], [11.117, 7.679, 3.393], [3.189, 3.134, 3.534], [5.278, 4.701, 6.03], [1.115, 0.419, 10.028]], "O": [[5.806, 3.302, 7.208], [9.866, 5.853, 7.372], [7.686, 10.183, 2.574], [3.616, 5.318, 6.279], [3.474, 1.204, 3.497], [10.883, 5.77, 3.43], [0.119, 10.427, 9.416], [6.135, 6.692, 6.125], [0.654, 5.955, 6.122], [1.655, 10.3, 5.905], [1.926, 0.896, 8.278], [7.671, 1.928, 2.077], [0.85, 8.673, 2.248], [1.576, 2.656, 2.284], [7.114, 6.38, 9.995], [6.537, 4.364, 1.102], [8.805, 0.614, 4.955], [8.339, 2.089, 7.474], [5.298, 10.338, 10.548], [5.065, 6.437, 0.532], [5.12, 8.994, 6.967], [6.219, 0.363, 4.121], [8.756, 6.935, 4.996], [2.861, 9.409, 8.615], [10.32, 4.297, 8.974], [1.723, 7.12, 3.848], [0.137, 2.144, 9.738], [2.788, 7.703, 6.176], [10.06, 7.091, 10.055], [0.821, 0.215, 3.303], [6.544, 8.924, 4.668], [10.777, 0.723, 6.972], [4.799, 7.779, 9.548], [10.399, 9.312, 0.025], [8.701, 4.433, 2.476], [6.922, 9.18, 8.902], [1.856, 1.63, 5.446], [2.7, 10.999, 10.665], [3.052, 9.697, 3.468], [9.795, 0.134, 2.207], [3.335, 5.346, 10.279], [5.333, 5.851, 8.157], [2.11, 4.406, 4.381], [0.613, 4.626, 11.285], [10.925, 8.328, 5.121], [2.19, 6.546, 1.256], [10.981, 8.285, 7.964], [9.046, 9.611, 6.564], [8.695, 11.23, 8.776], [7.98, 10.477, 0.022], [1.437, 8.009, 10.527], [4.012, 10.9, 5.748], [10.846, 3.337, 6.588], [6.156, 0.966, 9.061], [10.101, 2.658, 0.881], [4.528, 3.357, 4.892], [8.558, 4.128, 5.373], [1.134, 6.055, 8.966], [10.508, 2.648, 3.552], [6.07, 5.279, 4.203], [9.045, 4.686, 10.989], [5.587, 3.856, 9.889], [0.549, 0.707, 0.496], [6.928, 11.221, 6.722], [7.765, 2.47, 10.525], [6.967, 6.864, 2.541], [7.875, 4.376, 8.369], [3.55, 8.801, 0.798], [4.158, 4.182, 2.342], [9.589, 8.34, 2.474], [8.09, 7.302, 7.809], [4.244, 6.994, 3.058], [1.688, 3.582, 7.682]], "Ta": [[9.779, 4.304, 3.891], [0.396, 4.965, 7.714], [7.02, 7.098, 4.416], [6.717, 2.741, 8.824], [0.104, 1.572, 2.115], [5.458, 5.66, 2.183], [8.851, 5.881, 9.314], [5.232, 5.712, 10.114], [3.072, 9.376, 6.792], [9.25, 9.893, 1.362], [9.774, 7.859, 6.645], [1.755, 6.076, 10.885], [7.11, 10.774, 9.76], [8.992, 0.142, 6.902], [0.971, 1.894, 7.021], [8.083, 3.37, 0.808], [2.356, 11.27, 4.327], [7.945, 0.509, 3.28], [2.784, 8.076, 2.412], [6.121, 7.641, 7.963]], "Ti": [[11.221, 8.584, 9.867], [10.732, 3.491, 10.682], [2.212, 6.069, 5.253], [9.091, 3.717, 7.061]]}}, "run_times": ["melt and quench on the learned potential PET-MAD-S 1.6 (with VASP's single points, to correct its pressure), 6 runs (100 to 103 atoms): 7,268 to 9,675 s each on 4 vCPUs (AMD EPYC).", "r²SCAN+rVV10 relaxation in VASP, 6 runs (100 to 103 atoms): 613 to 3,112 s each on 16 vCPUs (AMD EPYC, Intel Xeon).", "r²SCAN response to a field in VASP, 4 runs (100 to 103 atoms): 1,430 to 3,523 s each on 16 vCPUs (AMD EPYC, Intel Xeon).", "r²SCAN+rVV10 force constants in VASP, 4 runs (100 to 103 atoms): 705 to 919 s each on 16 vCPUs (AMD EPYC).", "r²SCAN+rVV10 elastic constants in VASP, 6 runs (100 to 103 atoms): 1,039 to 1,982 s each on 16 vCPUs (AMD EPYC, Intel Xeon).", "HSE06 levels in VASP, 4 runs (100 to 103 atoms): 258 to 398 s each on 16 vCPUs (AMD EPYC, Intel Xeon).", "r²SCAN optical spectrum in VASP, 4 runs (100 to 103 atoms): 748 to 1,595 s each on 16 vCPUs (AMD EPYC).", "r²SCAN response to a field in VASP (again, by damped steps, as the Born charges had missed their sum rule) (103 atoms): 4,583 s on 16 vCPUs (AMD EPYC)."]}